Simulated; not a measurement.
{"formula": "InGaS3", "space_group": "P6_1", "property": "spin–orbit splittings at the band edges", "method": {"name": "r²SCAN with spin–orbit coupling", "program": "dft", "known_error": "In our tests on 11 semiconductors with no atom heavier than tellurium, r²SCAN's split-off energies were typically 5% under the measured ones (in Carrier and Wei, arXiv:cond-mat/0403409), while its gaps are usually too narrow, and its spin splittings have had only one test against measurement (Sakano et al., arXiv:1205.3005)."}, "notes": ["The bands, and so the gap, were made self-consistent with spin–orbit coupling, with no atom moved.", "Coordinates of k are in the reciprocal axes of the conventional cell.", "The remaining notes are on the crystal's structure and ground state.", "The gap in r²SCAN is typically 20 to 30% too narrow, by our tests."], "structure": {"cell": {"a": 6.777, "c": 18.056}, "sites": [["In", "6a", 0.003, 0.3323, 0], ["Ga", "6a", 0.0152, 0.3319, 0.6387], ["S", "6a", 0.0021, 0.7074, 0.011], ["S", "6a", 0.0295, 0.6596, 0.3523], ["S", "6a", 0.0399, 0.366, 0.1489]], "relaxed_in": "r²SCAN", "starting_structure": "a calculated one from the Materials Cloud three-dimensional crystals database, as copied in the data set Massive Atomic Diversity"}, "values": {"r²SCAN_gap_without_the_coupling_eV": 2.62, "r²SCAN_gap_with_the_coupling_eV": 2.62, "valence_top_at": "near k = (0.12, 0, 0.33)", "conduction_bottom_at": "Γ", "valence_spin_splitting_meV": 12, "conduction_spin_splitting_meV": 0, "conduction_spin_splitting_coefficient_α_eV_Å": "under 0.05"}, "measured": ["Measured: band gap 2.73 eV (imaging spectroscopic ellipsometry)."], "ground_state": {"method": "r²SCAN", "program": "dft", "energy_above_hull_meV_per_atom": 0, "magnetic_order": "none"}, "notes_on_the_results": {"notes": ["Without the coupling, neither edge is a threefold level that lies clear of the other bands, so no split-off energy is given.", "Spins at the valence edge: the band's two branches lie 12 meV apart. The edge lies 0.146 Å⁻¹ from A, where time reversal makes them meet, and 38 meV higher than the band there. That is more than the splitting, so the edge has been moved by something else, and no linear coefficient describes it. Close to A the band's branches part by 2αk, with α of 0.38 eV Å along [0 0 1] and next to nothing across it, which doesn't count as the edge's.", "Spins at the conduction edge: the band's two branches lie within 1 meV of each other. Near Γ they have no splitting that is linear in k, or one with a coefficient under 0.05 eV Å. The fit gives about 0.005, which is too small to be resolved here."]}, "run_times": {"this_property": ["r²SCAN+SOC single point with band energies (30 atoms, 32 k-points, with a search for the band edges over many further k-points): 2.2 min on 16 vCPUs (AMD EPYC)."]}}